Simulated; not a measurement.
{"formula": "La3WO6Cl3", "space_group": "P6_3/m", "property": "refractive index and optical absorption", "method": {"name": "r²SCAN by independent particles, moved to HSE06's gap, without excitons, local fields, phonons or spin–orbit coupling", "program": "dft", "known_error": "In our tests on 54 crystals with direct gaps over 1.2 eV, it missed the refractive index measured below the gap by 3% on average, while Abbe numbers were about a quarter too high, and absorption near the edge was often only half the measured."}, "notes": ["If p, d or f levels of W form a band edge, spin–orbit coupling mixes them, which can brighten a weak or forbidden transition, though not one that parity forbids, and can shrink the spread between polarisations. r²SCAN misplaces the f levels of La, so the transitions from or to them are unreliable.", "The onsets share the error of HSE06's gap. In our tests on 35 oxides of early transition metals to which it gave over 4 eV, HSE06's gap was always wider than the measured one, mostly an edge of absorption, by 1.0 eV on average.", "The remaining notes are on the crystal's structure and ground state.", "In a wide-gap oxide of Ti, V, Nb, Ta, Mo or W, the gap in r²SCAN is typically 0 to 15% below the measured edge of absorption, by our tests."], "structure": {"cell": {"a": 9.446, "c": 5.447}, "sites": [["La", "6h", 0.4054, 0.0899, 0.25], ["W", "2c", "1/3", "2/3", 0.25], ["O", "12i", 0.1635, 0.5273, 0.0229], ["Cl", "6h", 0.0476, 0.8062, 0.25]], "relaxed_in": "r²SCAN", "starting_structure": "a measured one from the Crystallography Open Database"}, "values": {"refractive_index_at_long_wavelengths": 2.09, "electronic_permittivity": 4.38, "refractive_index_at_589_nm": 2.14, "refractive_index_at_589_nm_by_polarisation": {"across c": 2.11, "along c": 2.2}, "birefringence_at_long_wavelengths": 0.085, "birefringence_at_589_nm": 0.095, "abbe_number": 33, "onset_of_direct_absorption_at_1_per_μm_eV": 4.62, "onset_above_band_gap_eV": 0.06, "onset_of_direct_absorption_at_10_per_μm_eV": 4.94, "direct_absorption_at_589_nm_per_μm": 0, "efficiency_of_an_ideal_solar_cell_0.5_μm_thick_by_direct_absorption_percent": 0.0}, "ground_state": {"method": "r²SCAN", "program": "dft", "energy_above_hull_meV_per_atom": 0, "magnetic_order": "none"}, "notes_on_the_results": {"notes": ["Every transition is moved up by 0.96 eV, which makes the least direct gap 4.56 eV, as in HSE06. That is also its band gap.", "The transition across r²SCAN's least direct gap, at Γ, is forbidden or nearly so: its Kane energy 2|p|²/m is under 0.01 eV. The first transition at that point whose mean Kane energy is 1 eV or more lies 1.69 eV higher.", "Some polarisation reaches 1 per μm at 4.61 eV, and at 4.73 eV all of them do, a spread of 0.12 eV. By axis, it is first reached at 4.73 eV across c and 4.61 eV along c.", "Up to 12 eV, the mean ε₂, smoothed, has peaks of 5.0 at 6.8 eV and 7.3 at 9.4 eV."]}, "run_times": {"this_property": ["HSE06 single point with band energies (26 atoms, 16 k-points, bands at 3 k-points): 37 s on 16 vCPUs (AMD EPYC).", "r²SCAN single point with independent-particle optics, 2 runs (26 atoms, 45 k-points): 22 s (1 k-point for the optics, 130 empty bands) and 26 min (168 empty bands) on 4 vCPUs (AMD EPYC).", "Together these used 1.9 vCPU-hours."]}}